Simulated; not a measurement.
{"formula": "SrCoF4", "space_group": "Ama2", "property": "effective masses", "method": {"name": "r²SCAN+U without spin–orbit coupling or phonons, as the bare bands' conductivity masses, averaged over each edge's carriers at 300 K", "program": "The DFT code and BoltzTraP2 26.3.1"}, "notes": ["A carrier's mass is the harmonic mean over directions.", "The distance to the next band is the least at one k-point, among the states within 0.1 eV of the edge.", "The moments are held in their order, which a real crystal may have lost at 300 K. Another order, even of nearly the same energy, can halve or double a heavy mass.", "Values are capped at 50 mₑ. A heavier mass is only rough, and the interpolation's noise can make it far too light.", "These masses can depend strongly on the U, and with the same U two codes differed by a quarter in one of our tests. Real carriers in such a crystal may hop as small polarons, which are left out.", "The remaining notes are on the crystal's structure and ground state.", "In our tests on five chlorides and bromides, the gap in r²SCAN with a U was up to 1.5 eV too narrow. We have tested no fluoride, whose gap may be several eV too narrow.", "r²SCAN+U can choose the wrong magnetic order, or give one to a crystal that really has none.", "With a U, an order of the d orbitals can distort a crystal far more than it really does."], "caution": "Some of these results are doubtful; see the notes after them.", "values": {"electron_mass_mₑ": "over 50", "electron_masses_by_direction_mₑ": {"along a": "over 50", "along c": "over 50", "along b": "over 50"}, "electron_density_of_states_mass_mₑ": 37, "effective_density_of_conduction_states_at_300_K_per_cm3": 5.6e+21, "distance_to_the_next_conduction_band_of_its_spin_eV": 0.0, "hole_mass_mₑ": 32, "hole_masses_by_direction_mₑ": {"along a": 13, "along c": "over 50", "along b": "over 50"}, "hole_density_of_states_mass_mₑ": 27, "effective_density_of_valence_states_at_300_K_per_cm3": 3.5e+21, "distance_to_the_next_valence_band_of_its_spin_eV": 0.0}, "structure": {"cell": {"a": 5.553, "b": 14.945, "c": 4.109}, "sites": [["Sr", "4b", 0.25, 0.1683, 0], ["Co", "4b", 0.25, 0.4072, 0.0091], ["F", "4a", 0, 0, 0.5327], ["F", "4b", 0.25, 0.3926, 0.5112], ["F", "8c", 0.0064, 0.1899, 0.5018]], "relaxed_in": "r²SCAN+U (U = 2.3 eV on Co)", "starting_structure": "a calculated one from the Alexandria database"}, "ground_state": {"method": "r²SCAN+U", "program": "dft", "energy_above_hull_meV_per_atom": 70, "magnetic_order": "antiferromagnetic"}, "notes_on_the_results": {"notes": ["Electrons: 140 mₑ along a, 540 along c and 2300 along b, with a harmonic mean of 310. Their density-of-states mass, with all bands and valleys, is 36.8 mₑ. At the edge's own wavevector, the next band of its spin lies 0.03 eV higher. Among the states within 0.1 eV of the edge, that vertical distance falls to zero.", "Holes: 12.8 mₑ along a, 71 along c and 2000 along b, with a harmonic mean of 32.4. Their density-of-states mass, with all bands and valleys, is 26.9 mₑ. At the edge's own wavevector, the next band of its spin lies 0.02 eV lower. Among the states within 0.1 eV of the edge, that vertical distance falls to zero.", "The magnetic cell is twice as large as the crystal's primitive cell. That folds the bands, so the next band can be the same one, brought from another wavevector.", "The remaining notes are on the crystal's structure and ground state.", "The crystal's relaxation began in space group Cmcm with 12 atoms in the primitive cell, and didn't keep that symmetry.", "Another structure of this formula, one built by analogy with a form of BaCoF₄, in space group Cmc2_1, lies 42 meV per atom below the crystal."], "on_the_method": {"known_error": "We have no test on magnets or on bands as narrow as its electrons' and holes', whose masses depend strongly on the functional and the U, and whose real carriers often hop as small polarons."}}, "run_times": {"this_property": ["r²SCAN+U single point with band energies, 6 runs (24 atoms, 120 k-points, spin-polarised): from 23 s (bands at 1 k-point) to 2.6 min (bands at 320 k-points) on 16 vCPUs, summing to 8.1 min.", "BoltzTraP2, band interpolation and Boltzmann transport (24 atoms, 14 bands, 157 irreducible k-points): 6 s on 4 vCPUs (Intel Xeon).", "Together these used 2.2 vCPU-hours."]}}